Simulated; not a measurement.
{"title": "The resistivity that dilute Sn adds to TiSi2", "method": "Plane-wave PAW DFT in our DFT code, at 570 eV with a Fermi–Dirac smearing of 0.1 eV. In a small cell of 96 sites, r²SCAN relaxed each defect from one or more shaken starts with no symmetry, and the lowest end was searched for lower electronic and magnetic states in each functional but LAK, which is run without spin, and only where r²SCAN finds no moment. A moment that gains under 0.01 eV is dropped. That form, and up to two within 0.2 eV of it, were then relaxed with their symmetry held in a large cell of 192 sites at the crystal's own lattice, which chose between them. The resistivity is that of a lone defect in the infinite metal, to all orders in the large cell's self-consistent potential (on 3×3×3 k-points), and is averaged over its equivalent sites and orientations. One at.% is one defect for each 100 of the crystal's atoms. PBEsol, RPBE and LAK take the same structure, scaled to their own volume of the crystal. It's the cold, dilute limit, with no phonons, clusters or Kondo effect, and with no spin–orbit coupling unless that is named.", "our tests": "In our r²SCAN tests on about ten symmetric defects in six good metals, a denser mesh or a smearing of 0.04 eV changed the resistivity by at most 2%, and a cell of half the size by at most 4% (or 5% for one very weak scatterer). On 28 impurities' places, about twice as many fresh starts of the same kinds found nothing lower by more than about 0.01 eV, but other kinds of start often did. The functionals' spread is no bound on the error. Where H, B, C, N, O, F, P, S, Cl or Ar stands for a host atom, it was also searched from farther off that site. That found a lower form or pair at about one site in five, as their records say. Other guests had that search only in a few roomy hosts. About 600 of the searched sites also had a wider search in VASP, which led to a still lower form or pair at about 4% of them, so some of the rest probably have one too.", "lab check": "This method passed its lab check on elemental metals. The main method differed from the measured residual resistivities of 67 solutes and vacancies, in 12 elemental metals, by 30% on average, where our limit for passing is 35%. The 6 vacancies were off by a factor of 1.6 on average (5 too high), and the 12 solutes in cobalt by a factor of 1.6 on average (11 too low). The worst was a magnetic solute, too low by a factor of 4.9 in r²SCAN, but within a quarter in three other functionals. The main method differed from 6 less certain values, among them Ru's only two, by a factor of 2.3 on average. We found no measurement for Rh, Ir or a compound.", "host": {"formula": "TiSi2", "structure": "C54", "space group": "Fddd (70)", "a, b and c in r²SCAN, Å": [4.779, 8.229, 8.523]}, "defects": [{"defect": "Sn on the Ti site", "the added resistivity in the dilute limit, in µΩ·cm per at.%, as a mean over directions": {"r²SCAN": 36.1, "PBEsol": 37.0, "RPBE": 36.0, "LAK": 34.8}, "the methods' range, as % of their mean": 6, "that resistivity along each axis, in r²SCAN": {"a": 37.2, "b": 34.8, "c": 36.4}, "that resistivity from the small cell, in r²SCAN": {"relaxed": 35.9, "with the host's atoms left on their sites": 17.6}, "the relaxed defect, in r²SCAN": {"nearest atoms' distances from it, Å (and those of their sites in the perfect crystal)": ["4 Si at 2.74 (2.55)", "4 Si at 2.97 (2.74)", "2 Si at 3.01 (2.78)", "4 Ti at 3.18 (3.19)"], "largest move of a host atom, Å": 0.24, "swelling of the crystal at a fixed number of sites, Å³, from the stress": 11.4, "Bader charge, e": 0.22, "host atoms' median Bader charges, e": {"Ti": 1.25, "Si": -0.62}}, "search": {"starts": 1}}, {"defect": "Sn on the Si site", "the added resistivity in the dilute limit, in µΩ·cm per at.%, as a mean over directions": {"r²SCAN": 2.07, "PBEsol": 2.04, "RPBE": 2.07, "LAK": 2.04}, "the methods' range, as % of their mean": 1, "that resistivity along each axis, in r²SCAN": {"a": 1.92, "b": 1.86, "c": 2.41}, "that resistivity from the small cell, in r²SCAN": {"relaxed": 1.97, "with the host's atoms left on their sites": 0.258}, "the relaxed defect, in r²SCAN": {"nearest atoms' distances from it, Å (and those of their sites in the perfect crystal)": ["2 Ti at 2.64 (2.54)", "2 Si at 2.66 (2.52)", "1 Si at 2.79 (2.68)", "2 Ti at 2.80 (2.74)", "1 Ti at 2.84 (2.77)", "2 Si at 2.85 (2.79)", "2 Si at 3.18 (3.19)", "2 Si at 3.19 (3.20)"], "largest move of a host atom, Å": 0.15, "swelling of the crystal at a fixed number of sites, Å³, from the stress": 10.8, "Bader charge, e": -0.29, "host atoms' median Bader charges, e": {"Ti": 1.25, "Si": -0.63}}, "search": {"starts": 1}}], "where it sits": {"about": "Each place's energy over the lowest one's, in eV, with any host atom that it replaces returned to the crystal. Vibrations are left out, and this doesn't say how much dissolves. The energies depend on the host's chemical potentials, and are given at the two outer bounds, where one of its own point defects costs nothing. A compound that forms a second phase first can stop an eV or more short of either. A functional is left out if those defects lack it, or if in it they would form by themselves. A place that is lowest at both bounds is lowest at any composition, and otherwise these don't settle it.", "at the bound that is rich in Ti": {"on the Ti site": {"r²SCAN": 4.25, "PBEsol": 4.21, "RPBE": 3.93}, "on the Si site": {"r²SCAN": 0.0, "PBEsol": 0.0, "RPBE": 0.0}}, "at the bound that is rich in Si": {"on the Ti site": {"r²SCAN": 0.0, "PBEsol": 0.0, "RPBE": 0.0}, "on the Si site": {"r²SCAN": 1.24, "PBEsol": 1.09, "RPBE": 1.12}}, "halfway between those": {"on the Ti site": {"r²SCAN": 1.51, "PBEsol": 1.56, "RPBE": 1.41}, "on the Si site": {"r²SCAN": 0.0, "PBEsol": 0.0, "RPBE": 0.0}}}, "series": ["The resistivity of Sn in place of an atom in conductors for wiring", "The resistivity of foreign atoms on the Ti site of TiSi2", "The resistivity of foreign atoms on the Si site of TiSi2"], "structures, in r²SCAN": {"crystal": {"primitive vectors, Å": [[2.3894, 4.1146, 0.0], [-2.3894, 4.1146, 0.0], [2.3894, 0.0, 4.2614]], "atoms, Å": ["Ti 1.1947 6.172 2.1307", "Ti 0 4.1146 0", "Si 1.1947 0.7206 2.1307", "Si 1.1947 3.394 2.1307", "Si 0 1.3367 0", "Si 0 6.8926 0"], "supercell, in primitive vectors": [[2, 0, 2], [-4, 2, 2], [2, -4, -2]]}, "Sn on the Ti site": {"place in the crystal, Å": [1.195, 6.172, 2.131], "nearest atoms, from there": ["Sn 0 0 0", "Si 1.269 -0.86 -2.266", "Si -1.269 0.86 -2.266", "Si 1.269 0.86 2.266", "Si -1.269 -0.86 2.266", "Si 2.572 -1.474 0.066", "Si 2.572 1.474 -0.066", "Si -2.572 -1.474 -0.066", "Si -2.572 1.474 0.066", "Si 0 3.007 0", "Si 0 -3.007 0", "Ti 1.17 2.054 -2.122", "Ti -1.17 -2.054 -2.122", "Ti 1.17 -2.054 2.122", "Ti -1.17 2.054 2.122", "Si -1.212 3.402 -2.132", "Si 1.212 3.402 2.132", "Si -1.212 -3.402 2.132", "Si 1.212 -3.402 -2.132", "Si -3.607 -0.691 -2.165", "Si -3.607 0.691 2.165", "Si 3.607 0.691 -2.165", "Si 3.607 -0.691 2.165", "Si -0.017 -1.32 -4.301", "Si 0.017 1.32 -4.301", "Si 0.017 -1.32 4.301", "Si -0.017 1.32 4.301"]}, "Sn on the Si site": {"place in the crystal, Å": [1.195, 0.721, 2.131], "nearest atoms, from there": ["Sn 0 -0.008 0", "Ti -1.242 -0.752 2.212", "Ti 1.242 -0.752 -2.212", "Si -1.291 0.668 -2.228", "Si 1.291 0.668 2.228", "Si 0 2.786 0", "Ti 2.438 1.371 0.011", "Ti -2.438 1.371 -0.011", "Ti 0 -2.85 0", "Si 2.441 -1.484 -0.024", "Si -2.441 -1.484 0.024", "Si -1.192 -2.055 -2.124", "Si 1.192 -2.055 2.124", "Si -1.195 2.05 2.131", "Si 1.195 2.05 -2.131", "Ti -1.203 3.404 -2.136", "Ti 1.203 3.404 2.136", "Si -3.593 0.61 2.136", "Si 3.593 0.61 -2.136", "Ti 3.592 -0.722 2.133", "Ti -3.592 -0.722 -2.133", "Si -1.204 -3.513 2.14", "Si 1.204 -3.513 -2.14", "Ti -0.005 1.339 4.276", "Ti 0.005 1.339 -4.276", "Si 0.01 -1.44 4.28", "Si -0.01 -1.44 -4.28"]}}, "run_times": ["r²SCAN relaxation of the perfect crystal in our DFT code (6 atoms): 26 s on 8 vCPUs (AMD EPYC).", "r²SCAN relaxations from several starts, without symmetry, in our DFT code, 2 runs (96 atoms): 671 to 861 s each on 16 vCPUs (Intel Xeon, Intel Xeon 6975P-C).", "r²SCAN search for lower electronic states in our DFT code, 2 runs (96 atoms): 351 to 524 s each on 16 vCPUs (AMD EPYC, Intel Xeon 6975P-C).", "PBEsol stresses of the perfect crystal, for its volume, in our DFT code (6 atoms): 46 s on 8 vCPUs (AMD EPYC).", "PBEsol search for lower electronic states in our DFT code, 2 runs (96 atoms): 368 to 533 s each on 16 vCPUs (AMD EPYC, Intel Xeon).", "RPBE stresses of the perfect crystal, for its volume, in our DFT code (6 atoms): 32 s on 8 vCPUs (AMD EPYC).", "RPBE search for lower electronic states in our DFT code, 2 runs (96 atoms): 170 to 450 s each on 16 vCPUs (AMD EPYC, Intel Xeon).", "r²SCAN relaxation in our DFT code, 2 runs (192 atoms): 170 to 543 s each on 16 vCPUs (AMD EPYC, AMD EPYC 9755).", "r²SCAN residual resistivity in our DFT code, 6 runs (96 to 192 atoms): 105 to 1,480 s each on 16 vCPUs (AMD EPYC, AMD EPYC 9755, Intel Xeon, Intel Xeon 6975P-C).", "PBEsol residual resistivity in our DFT code, 2 runs (192 atoms): 234 to 436 s each on 16 vCPUs (AMD EPYC, Intel Xeon).", "RPBE residual resistivity in our DFT code, 2 runs (192 atoms): 282 to 1,229 s each on 16 vCPUs (AMD EPYC, Intel Xeon).", "LAK stresses of the perfect crystal, for its volume, in our DFT code (6 atoms): 49 s on 8 vCPUs (AMD EPYC).", "LAK residual resistivity in our DFT code, 2 runs (192 atoms): 507 to 539 s each on 16 vCPUs (AMD EPYC, Intel Xeon).", "r²SCAN single point on the perfect supercell in our DFT code, 2 runs (96 to 192 atoms): 23 to 41 s each on 16 vCPUs (AMD EPYC).", "PBEsol single point on the perfect supercell in our DFT code (192 atoms): 27 s on 16 vCPUs (AMD EPYC).", "RPBE single point on the perfect supercell in our DFT code (192 atoms): 26 s on 16 vCPUs (AMD EPYC).", "r²SCAN stresses of the perfect crystal, for its volume, in our DFT code (6 atoms): 47 s on 8 vCPUs (AMD EPYC)."]}